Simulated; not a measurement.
{"fragment": "NH2N", "formula": "H2N2", "face": "Rh(100)", "about": "Part of a network of reactions for the thermal atomic layer deposition of Rh on itself. The slab was cut from the crystal at rev-vdW-DF2's lattice (a = 3.811 Å), and is 7.6 Å thick, with its lowest 60% of atoms held. In rev-vdW-DF2 its surface energy is 14% above that of the lowest face that was tried, (111). In rev-vdW-DF2's tests of this slab with Cl, CO and an adatom, a finer k-mesh than the energies' moved an energy of adsorption by up to 0.01 eV (0.6%), a wider cell (where the site was the same) by 0.007 eV (0.4%), and more held layers by 0.02 eV (1.1%), where the percentages are of those energies' mean size.", "method": "Plane-wave PAW DFT. rev-vdW-DF2 made the structures and vibrations, from starts that learned potentials proposed, and r²SCAN+rVV10, optB88-vdW and RPBE are single points on those structures. optB88-vdW is close kin to rev-vdW-DF2, so their agreement shows little, and RPBE has no dispersion, so it binds large fragments too weakly. A star marks what is adsorbed. Each fragment is alone in its cell on a clean face, where a film that grows is crowded and rough. Energies are electronic, with no zero-point energy unless they say so. The slab is Rh80, with its lowest 48 atoms held, in a cell of 1.16 nm² by 25 Å, with a dipole correction. Its k-mesh is 2×2 shifted for structures and 3×3 for energies, which are extrapolated from a Gaussian smearing of 0.2 eV. Each energy had a search for lower electronic states. rev-vdW-DF2's also tested for a magnet, and the other methods have spin only where it found one. Free molecules and solids were relaxed in rev-vdW-DF2 too, in cells and meshes of their own, and each method has one cutoff for them and the slab. Atoms count as bonded within 1.22 times the sum of their covalent radii plus 0.1 Å, and hollows of different stacking aren't told apart. Wavenumbers are with the slab held still, so by the reduced mass the stretch of a bond to one of its atoms is too low, by up to about half where that atom is much the lighter.", "search": "The learned potential PET-MAD relaxed 40 starts, which were made by docking it at random sites. It then tried 16 changes to the lowest. Another learned potential relaxed 96 more starts. DFT relaxed 4 of the proposed structures.", "known_errors": ["Against 9 binding energies of H, O and small molecules on Ru, Rh and Ir, derived from measurements, the mean absolute error was 0.33 eV (29% of the mean size) in rev-vdW-DF2, 0.49 (43%) in r²SCAN+rVV10, 0.33 (29%) in optB88-vdW and 0.29 (25%) in RPBE. In rev-vdW-DF2, all of them were too strong. RPBE's error is mostly that of NH₃ and two alkanes, which it binds too weakly or not at all. In rev-vdW-DF2, 7 differences between them of over 0.2 eV (0.61 on average) were 25% off, and 100% had the right sign. So rev-vdW-DF2 missed our pass mark (0.2 eV and 25%, with differences under 50% off and 85% right in sign). Trends between faces are barely tested. No measured case had a halogen, a precursor or a large ligand, or was on Mo or a compound.", "A random 75 early fragments were searched again, about three times as hard and from another seed. In rev-vdW-DF2 that found a state over 0.1 eV lower (3% of a mean formation energy) in 6 of them, by at most 0.8 eV. The larger ones among them had had about 50 to 65 starts on PET-MAD, where later ones have 112."], "first_starts_that_became_something_else_on_PET-MAD": {"NHN* + H*": 1}, "formation_energy_eV": {"reaction": "2 NH3(g) → NH2N* + 2 H2(g)", "rev-vdW-DF2": 0.87, "r²SCAN+rVV10": 0.93, "optB88-vdW": 0.88, "RPBE": 1.75, "range": "0.88 eV, 79% of their mean size (0.06 eV without RPBE)", "signs": "agree"}, "in_rev-vdW-DF2": {"bonded": "N to 4 Rh", "bonds_to_the_slab_Å": {"N1–Rh(s)": [2.14, 2.14, 2.15, 2.15]}, "own_bonds_Å": {"N1–N2": 1.39, "N2–H3": 1.02, "N2–H4": 1.02}, "bader_charge_e": -0.41, "bader_charges_e": {"N1": -0.56, "N2": -0.62, "H3": 0.39, "H4": 0.39}, "work_function_eV": {"clean": 5.37, "with_it": 4.84}, "d_band_centre_of_the_bonded_atoms_when_clean_eV": -1.69, "largest_move_of_a_slab_atom_Å": 0.05, "wavenumbers_cm-1": "69 132 136 298 358 362 613 1073 1209 1559 3327 3446", "poses_and_their_eV_above_it_on_the_structures_mesh": [["N to 4 Rh", 0.0], ["N to 2 Rh", 0.12], ["N to 2 Rh; N to 1 Rh", 0.17]], "structure_Å": "N1 0.00 0.00 1.06; N2 0.06 0.00 2.44; H3 -0.37 -0.84 2.85; H4 -0.30 0.87 2.85; Rh(s) 1.33 1.33 0.05; Rh(s) 1.33 -1.33 0.05; Rh(s) -1.34 1.33 0.04; Rh(s) -1.34 -1.33 0.04"}, "run_times": ["a search for a fragment's poses with the learned potential PET-MAD (84 atoms): 159 s on 16 vCPUs (AMD EPYC).", "relaxations with a learned potential, and not DFT (84 atoms): 16 s on one shared H100.", "rev-vdW-DF2 relaxation of a slab, 5 runs (80 to 84 atoms): 67 to 330 s each on 16 vCPUs (AMD EPYC, Intel Xeon).", "rev-vdW-DF2 single point on a slab, with a search for lower electronic states, 3 runs (80 to 84 atoms): 36 to 1,032 s each on 16 vCPUs (AMD EPYC, Intel Xeon).", "r²SCAN+rVV10 single point on a slab, with a search for lower electronic states, 2 runs (80 to 84 atoms): 157 to 301 s each on 16 vCPUs (AMD EPYC, Intel Xeon).", "optB88-vdW single point on a slab, with a search for lower electronic states, 2 runs (80 to 84 atoms): 129 to 130 s each on 16 vCPUs (Intel Xeon).", "RPBE single point on a slab, with a search for lower electronic states, 2 runs (80 to 84 atoms): 77 to 153 s each on 16 vCPUs (Intel Xeon).", "rev-vdW-DF2 force constants of an adsorbate by finite differences in the DFT code (84 atoms): 701 s on 16 vCPUs (AMD EPYC)."]}